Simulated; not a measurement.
{"material": "amorphous SiO₂/largely crystalline HfO₂ with an oxide layer of 75% Sc and 25% V", "family": "dipole layers between amorphous silica and largely crystalline hafnia", "design": {"dopant": "V", "codopant": "Sc", "share": 75}, "added_cations_1e14_per_cm2": {"Sc": 5.44, "V": 1.81}, "method": "Learned potentials made this structure. NEP89 quenched the two films, and PET-MAD relaxed them, and then, with every mass set to 25 u, melted the middle of the stack at 5000 K, held it at 3200 K for 4.5 ps, cooled it to 1400 K in 9 ps and then to 100 K, and relaxed it. r²SCAN at 500 eV (PAW, Γ point, dipole correction) then relaxed it for up to 12 steps, towards 0.12 eV/Å. Atoms tagged 0 stayed where the potentials put them, and those tagged 2 moved as one body. The undoped stacks' and crystalline oxides' values were calculated beforehand in the DFT code, with the same PAW files. A threshold shift is the vacuum step of a blank, which is the same stack with a layer of HfO₂, less this stack's.", "check_against_measurements": "This method missed its check: for six elements, differences between mean shifts were 0.32 V off, where 0.25 was allowed and predicting no change gives 0.44. That supports a large change's direction, and not its size. The other quantities are unchecked. Measured with Sc alone, in other stacks: −0.05 V for a whole film of its oxide, with fixed charge taken out (Adachi et al., ECS Transactions 11(4), 157, 2007). No measured shift was compared for V.", "limits": "There is no silicon channel, gate metal or fixed charge, and the layer was put at the interface by hand. The potentials have no explicit long-range electrostatics. PET-MAD's energies favour large dipoles more than r²SCAN's do, so it probably exaggerates differences between layers. The slab's free faces can set its gap. The melt's height is fixed by an assumed volume for each oxide, which the added thickness mostly repeats.", "note": "This is one small glass. Its step scatters from glass to glass by 0.6 to 1.2 V, depending on the layer, so only the mean of many is a prediction. A state's shares are as the DFT code divides it among the atoms, and another division would give other shares.", "zero_of_the_shifts": "The blank only adds HfO₂ to HfO₂, which should shift nothing, yet its vacuum step lies 0.26 ± 0.05 V from that of the stack with no layer, for an unknown cause. So the zero of these shifts is unsure by about that much, and those from the blank were mostly more negative than the measured ones. This layer's mean shift is negative from the blank and positive from the stack with no layer, so the calculation doesn't show which way it moves a threshold.", "threshold_shift_of_all_cells_V": {"mean": -0.195, "standard_error": 0.083, "cells": 126, "mean_from_the_stack_with_no_layer": 0.074}, "r2SCAN": {"vacuum_step_hafnia_less_silica_eV": -0.596, "slab_gap_eV": 2.352, "highest_filled_state_shares": {"Si": 0.0, "O": 0.95, "Hf": 0.05, "Sc": 0.0, "V": 0.0}, "lowest_empty_state_shares": {"Si": 0.01, "O": 0.25, "Hf": 0.01, "Sc": 0.02, "V": 0.71}, "threshold_shift_V": -0.948, "largest_force_left_eV_per_angstrom": 0.115, "dopants": {"Sc": {"effective_coordination_number": 4.46, "oxygen_bond_angstrom": 2.037, "share_of_its_oxygens_on_Si": 0.2, "share_of_its_oxygens_on_Hf": 0.55}, "V": {"effective_coordination_number": 3.8, "oxygen_bond_angstrom": 1.707, "share_of_its_oxygens_on_Si": 0.12, "share_of_its_oxygens_on_Hf": 0.5}}, "Si_O_Si_bridges": 46, "oxygens_on_one_Si": 4, "O_O_bonds": 0}, "structure_from_the_learned_potentials": {"cell_angstrom": [10.5, 10.5, 29.0], "elements": "Si O Si Si Si O O O O Si O O Si O O O O O Si O O Si O O Si Si O Si O Si O O O O Si O O Si O Si O O O Si Si O Si Si Si O Si O O O Si O O O O O O O O Si O O O O O Si O O Hf O Hf O O O O O O Hf O O O Hf Hf O Hf O O Hf Hf Hf O O Hf O Hf O O Hf Hf Hf O Hf O O O Hf O O Hf Hf Hf O O O O O O Hf O O Hf O O O O O O O O O O Hf O O Hf Hf O O O O O Sc Sc V O V Sc O O O O O O O Sc Sc Sc O O O O O", "tags": "0000100111000100000111001101100111011011100001101100001110011011110010002212121222122121222221112111211221222211221221211221112222211111121111111111111111111111111111", "positions_angstrom": [[8.664, 9.329, 6.314], [10.185, 8.838, 6.253], [7.684, 6.596, 6.167], [7.259, 2.282, 8.593], [8.951, 7.484, 11.077], [2.057, 10.131, 6.235], [5.978, 1.662, 7.799], [2.738, 5.546, 11.375], [1.886, 9.193, 16.146], [2.828, 2.39, 9.122], [9.453, 3.037, 5.32], [3.985, 9.291, 7.71], [4.941, 5.082, 6.34], [10.004, 10.235, 9.806], [10.035, 4.465, 7.569], [1.264, 8.725, 8.299], [8.048, 9.364, 7.834], [1.68, 3.224, 8.366], [7.469, 8.053, 8.634], [6.292, 9.067, 12.768], [3.568, 7.31, 9.542], [2.194, 9.825, 12.302], [6.226, 5.941, 5.824], [8.746, 0.332, 5.704], [5.285, 4.381, 9.26], [3.971, 6.422, 10.853], [8.416, 2.32, 7.478], [9.116, 0.82, 10.678], [4.163, 3.226, 9.409], [5.539, 1.998, 6.254], [4.389, 0.881, 5.983], [0.532, 5.943, 12.67], [10.307, 7.668, 10.206], [7.878, 1.404, 9.804], [3.386, 0.126, 7.025], [2.335, 1.845, 10.553], [0.591, 4.878, 10.074], [2.026, 5.938, 6.188], [8.616, 0.364, 12.117], [4.973, 8.989, 11.916], [6.758, 3.712, 9.178], [6.88, 1.986, 5.331], [7.811, 8.13, 5.566], [4.512, 8.522, 9.012], [0.859, 4.606, 8.483], [10.207, 2.015, 11.026], [1.193, 2.074, 11.635], [1.22, 8.806, 6.677], [1.251, 4.996, 11.567], [5.183, 5.398, 10.507], [9.922, 4.499, 5.94], [8.8, 5.603, 5.545], [1.813, 5.718, 7.789], [5.887, 7.891, 8.493], [9.503, 6.356, 13.035], [1.329, 3.532, 12.301], [4.411, 7.444, 12.011], [4.932, 5.23, 7.944], [3.539, 5.602, 5.722], [1.735, 9.322, 10.857], [1.512, 0.814, 12.69], [0.9, 5.006, 5.424], [4.929, 9.411, 10.321], [0.579, 9.019, 9.736], [7.77, 8.108, 10.213], [9.207, 8.014, 12.648], [4.967, 3.49, 6.03], [1.839, 7.519, 5.935], [8.983, 6.133, 14.485], [8.409, 1.913, 5.907], [7.998, 6.759, 7.782], [3.024, 1.074, 8.268], [6.106, 5.328, 22.154], [7.217, 3.579, 21.863], [4.414, 10.467, 19.596], [9.938, 0.076, 21.666], [6.55, 8.212, 15.792], [7.548, 1.83, 23.677], [3.586, 7.232, 15.067], [4.739, 1.826, 23.629], [9.938, 3.572, 21.662], [3.441, 0.076, 23.252], [0.286, 7.341, 17.919], [1.969, 0.075, 21.86], [7.219, 0.081, 21.864], [9.124, 6.755, 16.474], [0.854, 1.826, 22.143], [8.211, 7.467, 18.225], [0.856, 8.826, 22.145], [2.297, 8.827, 23.675], [2.296, 1.828, 23.669], [8.693, 3.576, 23.25], [0.855, 5.325, 22.144], [9.806, 3.75, 19.471], [8.664, 2.037, 19.539], [6.139, 3.338, 17.971], [6.106, 8.83, 22.152], [5.012, 3.838, 15.43], [9.542, 6.79, 19.57], [7.725, 0.204, 14.881], [4.69, 0.079, 21.669], [1.485, 5.492, 17.912], [7.006, 3.634, 15.947], [8.693, 0.078, 23.252], [7.55, 5.327, 23.68], [1.978, 1.767, 18.508], [9.991, 1.827, 23.622], [4.74, 5.327, 23.628], [1.968, 7.076, 21.862], [6.103, 1.829, 22.153], [10.26, 1.042, 14.953], [5.861, 8.854, 19.975], [3.442, 7.075, 23.254], [3.439, 3.576, 23.253], [9.777, 0.243, 19.582], [9.936, 7.075, 21.662], [4.739, 8.826, 23.625], [2.943, 0.018, 18.119], [2.296, 5.326, 23.674], [2.508, 4.707, 16.209], [5.864, 1.767, 20.066], [8.695, 7.076, 23.253], [7.549, 8.832, 23.679], [8.549, 5.165, 19.979], [4.705, 3.591, 19.491], [0.966, 3.457, 18.147], [4.688, 7.076, 21.669], [9.991, 5.324, 23.619], [4.688, 3.576, 21.67], [1.968, 3.578, 21.857], [9.991, 8.821, 23.621], [2.621, 1.996, 15.315], [8.259, 10.241, 18.316], [0.336, 8.928, 19.939], [0.626, 1.762, 20.055], [1.769, 8.839, 18.359], [5.673, 0.093, 17.984], [7.218, 7.08, 21.869], [4.256, 6.858, 19.525], [7.03, 1.563, 18.396], [0.672, 5.437, 19.939], [9.221, 8.686, 15.78], [5.34, 7.18, 17.897], [9.793, 5.183, 17.7], [2.748, 7.126, 17.992], [1.523, 0.401, 14.904], [5.48, 6.665, 16.036], [3.453, 3.34, 16.018], [3.648, 2.814, 17.626], [2.044, 7.855, 15.038], [6.662, 8.743, 18.054], [8.711, 5.95, 11.62], [3.253, 5.019, 19.144], [3.773, 9.952, 12.524], [5.613, 5.33, 20.069], [8.1, 2.082, 16.747], [0.93, 6.731, 15.531], [7.687, 3.173, 14.183], [8.601, 1.524, 13.768], [9.129, 0.106, 16.385], [7.642, 8.894, 14.221], [1.624, 8.997, 13.596], [3.224, 8.734, 19.843], [7.244, 5.569, 16.253], [0.387, 0.298, 17.876], [3.366, 1.861, 19.906]]}, "structure_after_r2SCAN": {"cell_angstrom": [10.5, 10.5, 29.0], "elements": "Si O Si Si Si O O O O Si O O Si O O O O O Si O O Si O O Si Si O Si O Si O O O O Si O O Si O Si O O O Si Si O Si Si Si O Si O O O Si O O O O O O O O Si O O O O O Si O O Hf O Hf O O O O O O Hf O O O Hf Hf O Hf O O Hf Hf Hf O O Hf O Hf O O Hf Hf Hf O Hf O O O Hf O O Hf Hf Hf O O O O O O Hf O O Hf O O O O O O O O O O Hf O O Hf Hf O O O O O Sc Sc V O V Sc O O O O O O O Sc Sc Sc O O O O O", "tags": "0000100111000100000111001101100111011011100001101100001110011011110010002212121222122121222221112111211221222211221221211221112222211111121111111111111111111111111111", "positions_angstrom": [[8.664, 9.329, 6.314], [10.185, 8.838, 6.253], [7.684, 6.596, 6.167], [7.259, 2.282, 8.593], [8.927, 7.487, 11.054], [2.057, 10.131, 6.235], [5.978, 1.662, 7.799], [2.688, 5.59, 11.388], [1.601, 9.268, 16.065], [2.836, 2.393, 9.12], [9.453, 3.037, 5.32], [3.985, 9.291, 7.71], [4.941, 5.082, 6.34], [9.968, 10.217, 9.792], [10.035, 4.465, 7.569], [1.264, 8.725, 8.299], [8.048, 9.364, 7.834], [1.68, 3.224, 8.366], [7.469, 8.053, 8.634], [6.241, 9.174, 12.654], [3.569, 7.304, 9.532], [2.107, 9.848, 12.275], [6.226, 5.941, 5.824], [8.746, 0.332, 5.704], [5.282, 4.391, 9.269], [3.944, 6.434, 10.862], [8.416, 2.32, 7.478], [9.117, 0.843, 10.649], [4.172, 3.226, 9.389], [5.539, 1.998, 6.254], [4.389, 0.881, 5.983], [0.438, 5.92, 12.672], [10.282, 7.655, 10.177], [7.851, 1.381, 9.787], [3.386, 0.126, 7.025], [2.361, 1.87, 10.562], [0.574, 4.894, 10.063], [2.026, 5.938, 6.188], [8.649, 0.452, 12.113], [4.887, 9.046, 11.886], [6.756, 3.715, 9.173], [6.88, 1.986, 5.331], [7.811, 8.13, 5.566], [4.512, 8.522, 9.012], [0.859, 4.606, 8.483], [10.218, 2.054, 10.86], [1.156, 2.1, 11.576], [1.22, 8.806, 6.677], [1.206, 5.012, 11.568], [5.15, 5.396, 10.524], [9.922, 4.499, 5.94], [8.8, 5.603, 5.545], [1.813, 5.718, 7.789], [5.887, 7.891, 8.493], [9.4, 6.346, 13.016], [1.279, 3.54, 12.28], [4.374, 7.484, 12.0], [4.932, 5.23, 7.944], [3.539, 5.602, 5.722], [1.709, 9.321, 10.824], [1.391, 0.827, 12.625], [0.9, 5.006, 5.424], [4.86, 9.454, 10.293], [0.551, 9.011, 9.722], [7.754, 8.139, 10.206], [9.163, 8.006, 12.62], [4.967, 3.49, 6.03], [1.839, 7.519, 5.935], [8.774, 6.107, 14.419], [8.409, 1.913, 5.907], [7.998, 6.759, 7.782], [3.024, 1.074, 8.268], [5.691, 5.379, 22.038], [6.803, 3.629, 21.747], [4.047, 10.531, 19.469], [9.524, 0.127, 21.55], [6.36, 8.175, 15.666], [7.134, 1.88, 23.561], [3.338, 7.258, 15.02], [4.325, 1.877, 23.513], [9.523, 3.622, 21.545], [3.027, 0.126, 23.136], [-0.068, 7.382, 17.832], [1.555, 0.126, 21.744], [6.804, 0.132, 21.748], [8.778, 6.816, 16.398], [0.439, 1.876, 22.026], [7.858, 7.549, 18.132], [0.441, 8.877, 22.029], [1.883, 8.878, 23.559], [1.882, 1.879, 23.552], [8.279, 3.627, 23.134], [0.441, 5.375, 22.027], [9.417, 3.795, 19.358], [8.28, 2.073, 19.442], [5.772, 3.369, 17.841], [5.692, 8.881, 22.036], [4.685, 4.102, 15.392], [9.17, 6.833, 19.472], [7.49, 0.247, 14.803], [4.275, 0.13, 21.553], [1.119, 5.535, 17.812], [6.687, 3.695, 15.87], [8.278, 0.129, 23.136], [7.136, 5.378, 23.563], [1.604, 1.839, 18.416], [9.577, 1.878, 23.506], [4.325, 5.378, 23.512], [1.553, 7.127, 21.745], [5.689, 1.88, 22.036], [10.03, 1.128, 14.898], [5.466, 8.884, 19.839], [3.028, 7.126, 23.137], [3.025, 3.627, 23.136], [9.403, 0.291, 19.48], [9.522, 7.126, 21.546], [4.325, 8.876, 23.509], [2.573, 0.096, 18.021], [1.882, 5.376, 23.558], [2.068, 4.721, 16.069], [5.479, 1.809, 19.935], [8.281, 7.127, 23.137], [7.135, 8.883, 23.563], [8.163, 5.21, 19.839], [4.331, 3.65, 19.368], [0.575, 3.506, 18.038], [4.274, 7.127, 21.552], [9.577, 5.375, 23.502], [4.274, 3.627, 21.554], [1.554, 3.628, 21.741], [9.577, 8.872, 23.505], [2.429, 2.077, 15.09], [7.899, 10.291, 18.198], [-0.037, 8.988, 19.832], [0.242, 1.806, 19.943], [1.405, 8.893, 18.257], [5.311, 0.141, 17.856], [6.803, 7.13, 21.753], [3.902, 6.927, 19.383], [6.669, 1.606, 18.279], [0.282, 5.472, 19.833], [8.995, 8.75, 15.69], [4.983, 7.23, 17.738], [9.434, 5.243, 17.587], [2.382, 7.177, 17.88], [1.29, 0.473, 14.826], [5.207, 6.654, 15.898], [3.126, 3.449, 15.883], [3.27, 2.877, 17.482], [1.804, 7.903, 14.997], [6.295, 8.788, 17.912], [8.655, 5.955, 11.571], [2.884, 5.071, 19.012], [3.682, 9.988, 12.506], [5.228, 5.382, 19.94], [7.787, 2.141, 16.655], [0.653, 6.812, 15.433], [7.345, 3.225, 14.103], [8.354, 1.611, 13.741], [8.866, 0.17, 16.322], [7.504, 8.925, 14.168], [1.48, 9.02, 13.528], [2.852, 8.794, 19.719], [6.983, 5.606, 16.179], [0.03, 0.353, 17.778], [2.987, 1.938, 19.796]]}, "run_times": ["melt and quench of 2 cells with the learned potential PET-MAD, 64 runs (166 atoms): 2,687 to 6,491 s each on 4 vCPUs (AMD EPYC, Intel Xeon).", "r²SCAN relaxation, 128 runs (166 atoms): 112 to 1,077 s each on 16 vCPUs (AMD EPYC, Intel Xeon).", "HSE06 single point, 4 runs (166 atoms): 555 to 1,062 s each on 16 vCPUs (AMD EPYC, Intel Xeon)."]}